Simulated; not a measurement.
{"material": "amorphous Ge₁₄Se₈₆", "nominal_atomic_percent": {"Ge": 14.0, "Se": 86.0}, "how_its_cells_were_made": "A learned potential (a NEP) cooled 6 melts of about 100 atoms (starting temperature 1200 K) at 0.7 K/ps, under 0.3 GPa, and another, PET-MAD, annealed them. VASP, in r²SCAN+rVV10 without spin, then relaxed each glass's atoms and volume at 0 K. The melts were cooled under a load, which was chosen to bring six trial glasses near their measured densities. So fast a quench leaves more disorder than a real glass has, and the composition may really crystallise or unmix.", "cell": "Number 4 of 6. One cell's values scatter about the glass's.", "atoms_in_the_cell": {"Ge": 14, "Se": 86}, "structure": {"method": "A learned potential's quench, last relaxed in r²SCAN+rVV10 by our DFT code.", "cubic_cell_side_angstrom": 14.566, "positions_angstrom": {"Ge": [[12.45, 11.17, 6.05], [6.65, 13.55, 3.97], [9.05, 5.84, 2.6], [11.31, 12.72, 14.25], [5.7, 3.14, 8.56], [2.9, 4.88, 7.0], [8.36, 1.73, 7.93], [8.88, 10.02, 13.73], [5.16, 6.73, 5.29], [0.47, 7.02, 8.8], [13.87, 14.18, 5.1], [9.67, 6.56, 13.76], [5.2, 0.34, 0.81], [14.07, 12.51, 11.89]], "Se": [[6.57, 8.6, 5.19], [11.54, 11.89, 3.95], [8.37, 3.67, 11.79], [8.84, 5.94, 11.59], [2.8, 2.8, 13.12], [5.41, 9.95, 14.36], [0.16, 7.22, 11.16], [11.88, 5.27, 4.38], [5.25, 0.18, 13.0], [14.23, 2.71, 3.59], [7.62, 7.49, 8.68], [12.96, 7.4, 7.64], [6.07, 3.55, 12.28], [10.03, 11.14, 0.9], [8.11, 11.76, 4.52], [3.06, 7.28, 13.19], [0.9, 10.81, 10.97], [14.24, 9.24, 1.24], [6.54, 2.3, 1.16], [9.07, 0.61, 5.96], [11.39, 6.49, 9.17], [4.95, 12.08, 9.09], [2.97, 0.7, 1.58], [0.73, 10.47, 7.68], [12.27, 4.42, 9.76], [3.08, 7.39, 4.35], [8.54, 1.29, 0.52], [2.08, 14.09, 7.38], [6.66, 5.83, 2.31], [14.34, 9.82, 5.58], [2.08, 8.58, 7.96], [13.89, 2.01, 14.45], [10.13, 7.99, 2.84], [0.09, 7.47, 2.71], [7.67, 11.5, 6.82], [9.92, 4.75, 0.65], [1.17, 4.75, 8.61], [11.8, 2.82, 8.08], [12.06, 12.3, 10.62], [9.67, 4.45, 4.43], [3.89, 12.8, 12.72], [2.52, 11.71, 2.15], [11.48, 0.15, 0.97], [4.01, 2.76, 6.92], [4.85, 13.74, 5.46], [13.04, 3.39, 1.7], [1.35, 4.48, 12.56], [6.28, 12.99, 1.69], [8.13, 8.04, 0.26], [6.89, 11.12, 12.96], [4.64, 6.36, 7.61], [13.68, 3.52, 12.77], [5.31, 7.79, 13.31], [4.12, 10.58, 3.57], [10.56, 13.39, 12.07], [6.0, 4.74, 4.27], [3.11, 2.97, 0.95], [3.27, 13.03, 10.51], [0.93, 5.75, 1.32], [9.66, 0.27, 2.4], [12.55, 1.57, 4.82], [11.6, 7.89, 13.32], [10.26, 9.24, 11.93], [10.35, 1.32, 9.18], [4.97, 9.79, 9.62], [0.53, 0.08, 11.93], [14.25, 0.98, 9.93], [11.03, 10.21, 7.69], [8.38, 7.81, 6.48], [3.14, 6.31, 0.84], [7.45, 1.24, 4.35], [13.7, 12.61, 3.33], [9.65, 12.14, 7.85], [7.71, 3.96, 7.55], [13.61, 9.27, 11.08], [13.57, 11.99, 14.14], [3.89, 11.54, 5.65], [11.38, 7.52, 4.8], [1.64, 1.41, 8.72], [7.28, 9.39, 10.03], [5.04, 4.53, 10.39], [2.1, 5.27, 4.77], [1.84, 10.05, 0.68], [6.44, 0.94, 9.1], [1.59, 0.26, 5.2], [13.14, 13.19, 7.12]]}}, "density": {"method": "The volume that VASP's r²SCAN+rVV10 gave after the learned potential's quench.", "known_error": "It was about 4% under the measured density in 32 chalcogenide glasses and films.", "g_per_cm3": 4.2}, "thermal_conductivity": {"method": "Calculated by the harmonic theory of Allen and Feldman, in r²SCAN+rVV10 without spin, by our plane-wave PAW DFT code. That relaxed the cell's atoms again at its volume, to 0.003 eV/Å, and found its force constants by perturbation theory, at 300 eV and Γ. They were interpolated to 4×4×4 wavevectors, with the long-ranged forces of the Born charges. A mode's diffusivity sums its couplings to the others by the heat flux, and we gave that sum's delta function a Gaussian's standard deviation of 0.37 meV, which is four spacings of the lower half of the modes. The modes have Bose–Einstein statistics, and the structure is frozen at every temperature. Anharmonicity, the long free paths of sound waves, any electrons' heat and a film's interfaces are left out.", "known_error": "It usually reads low, and it failed its check on changes. For about 35 chalcogenide glasses and films at room temperature, it gave a median of about 0.75 of the measured value, and 0.6 to 1.15 for eight in ten. Most bulk selenides read about 0.7, as did Ge₂Sb₂Te₅, the best-measured film, while one laboratory's films and two Te-rich glasses mostly read high. It followed the changes among bulk Ge–Ga–Se glasses, but among like tellurides it did worse than assuming none. Other temperatures are unchecked, and many such glasses soften or crystallise below 600 K.", "at_300_k_w_per_m_k": 0.129, "along_x_y_and_z_at_300_k_w_per_m_k": [0.14, 0.124, 0.122], "by_temperature_w_per_m_k": {"100 K": 0.117, "150 K": 0.124, "200 K": 0.126, "250 K": 0.128, "300 K": 0.129, "400 K": 0.13, "500 K": 0.13, "600 K": 0.13}}, "dielectric_response": {"method": "Perturbation theory in r²SCAN+rVV10 by our DFT code, on one shifted k-point, with the ions' part from the harmonic modes at Γ. One soft mode can dominate that part in a cell.", "known_error": "These weren't checked against measurements, and defect levels in a quenched cell's gap can inflate them. In 99 chalcogenide cells the electronic constant was a median 6% above that of a method in VASP, and the static one 9%.", "electronic_dielectric_constant": 6.6, "static_dielectric_constant": 8.1, "mean_born_charges_e": {"Ge": 2.36, "Se": -0.38}}, "run_times": ["r²SCAN+rVV10 relaxation, perturbation theory with a field and Allen–Feldman sums in our DFT code (100 atoms): 1,296 s on 16 vCPUs (AMD EPYC)."]}